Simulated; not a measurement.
{"formula": "BaSrMgTaO6", "space_group": "F-43m", "property": "Bader charges", "method": {"name": "r²SCAN, with Bader's analysis of the density", "program": "our DFT code", "known_error": "In our tests on over 100 crystals, our DFT code's and VASP's mean charges of an element differed by 0.01 e in the median, and by about 0.3 e at most, in perchlorates, where our DFT code's match a calculation with all the electrons."}, "notes": ["A Bader charge is not an oxidation state: in a salt it's usually smaller, and in an alloy it also counts how the atoms share the space.", "Our own script averages the atoms' charges, and gives any maximum of the density on a bond between two like atoms of a non-metal or metalloid to those atoms.", "Electrons between the atoms, as in an electride, count as an atom's unless the density has a maximum there.", "The values leave out spin–orbit coupling.", "The remaining notes are on the crystal's structure and ground state.", "r²SCAN can give a metal moments that are too large, or that the real one lacks, and can choose the wrong order."], "caution": "The crystal's structure or ground state is in some doubt; see the notes after the results.", "values": {"mean_charges_e": {"Ba": 1.58, "Sr": 1.65, "Mg": 1.76, "Ta": 2.97, "O": -1.33}, "mean_basin_volumes_Å3": {"Ba": 21.0, "Sr": 16.9, "Mg": 4.5, "Ta": 8.7, "O": 13.7}}, "structure": {"cell": {"a": 8.107}, "sites": [["Ba", "4a", 0, 0, 0], ["Sr", "4b", 0.5, 0.5, 0.5], ["Mg", "4c", 0.25, 0.25, 0.25], ["Ta", "4d", 0.75, 0.75, 0.75], ["O", "24g", 0.5056, 0.25, 0.25]], "relaxed_in": "r²SCAN", "starting_structure": "a calculated one from the Alexandria database"}, "ground_state": {"method": "r²SCAN", "program": "our DFT code", "energy_above_hull_meV_per_atom": 89, "magnetic_order": "ferromagnetic"}, "notes_on_the_results": {"notes": ["The remaining notes are on the crystal's structure and ground state.", "The crystal's carriers and moments are those of holes in its anions' p bands. A functional without exact exchange spreads such holes too far, and so can a hybrid on the same symmetric structure. A real crystal would probably trap them, on single anions or in bonds between two, and not be a magnetic metal."]}, "run_times": {"this_property": ["Our DFT code, r²SCAN single point with Bader charges (10 atoms, 9×9×9 k-mesh, spin-polarised): 37 s on 4 vCPUs (AMD EPYC)."]}}